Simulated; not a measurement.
{"material": "Dy on β-Ga₂O₃(001)", "family": "contacts to zinc oxide and gallium oxide", "design": {"semiconductor": "beta-Ga2O3", "face": "(001)", "contact": "Dy"}, "name": "Dy on β-Ga₂O₃(001)", "semiconductor": "beta-Ga2O3", "semiconductor_face": "(001)", "contact": "Dy", "contact_structure": "hcp", "contact_space_group": "P6_3/mmc", "spin": "none, so any magnetic order is left out", "terminating_element": null, "segregated_element": null, "method": "Periodic cells of alternating semiconductor and contact, each with two interfaces and its own orientation of the contact, which takes the strain. The learned potential PET-MAD chose each cell's endings and arrangement. The DFT code then relaxed all but the semiconductor's middle in r²SCAN (PAW, 480 eV). That build's own runs of the bulk crystals set its energies and levels against tables of the crystals' lattices, energies of formation and HSE06 band edges. Those tables and the comparison with measurements were made beforehand, with older builds of the DFT code. A barrier joins r²SCAN's Fermi level to the bulk's HSE06 band edges through the electrostatic potential in that middle. It and the interface energy are means of the cell's two interfaces. The interface energy is against the bulk semiconductor and the strained contact, whose strain energy is r²SCAN's, at the chemical potentials given, which are in the middle of any range that is left free, and against the pure element for any added atoms. What any stress in that crystal adds to their difference is taken out. The comparison with measurements doesn't test that strain energy. The interface energy with no reservoir has each cell at the potentials that favour it least, of those that the two crystals allow. A relaxation has settled once its forces are under 0.12 eV/Å and the next step promises under 0.03 eV, or once they are under 0.35 eV/Å and two steps have gained under 0.03 eV.", "check_against_measurements": {"summary": "This method failed its comparison with measurements on such contacts. Against published electron barriers of 28 contacts on ZnO and β-Ga₂O₃, it was 0.57 eV off (root mean square), and 0.28 eV too low on average. The difference between two contacts was 0.75 eV off, which is worse than the 0.25 eV of predicting none, as it makes barriers vary with the metal far more than measured ones do. Compounds and interface energies are unchecked. That comparison came before the search was made to favour stoichiometric faces, and a rerun of most of its cases was still worse than predicting none. The calculated gaps of ZnO and β-Ga₂O₃ are only 2.50 and 4.19 eV, against a measured 3.35 (as quoted in Allen's thesis, University of Canterbury, 2008) and 4.88 (as quoted by Mock et al., Physical Review B 96, 245205, 2017), so hole barriers are probably too low. So these values are this method's, and aren't known to be a real contact's.", "properties": {}}, "notes": ["the 4f electrons of Dy are held in the core, as for a trivalent atom", "every interface is clean and at 0 K; the search lets the outer 3 to 4 Å of each crystal mix, which for a reactive metal can take up most or all of the contact, as that may be only 11 Å thick", "the search is short and can miss the lowest arrangement, and the barriers have no image lowering or band bending", "the k-mesh is shifted to leave out the zone's centre, so states at a band's very edge aren't sampled; a negative barrier means that the Fermi level lies in the band, and its size is rough", "the learned potential was given Y in place of Dy", "in choosing the cells, any more or less O than a stoichiometric face has was priced at whichever end of the semiconductor's range of chemical potentials favours it least"], "caution": "Some of these results are doubtful; see the notes after them.", "electron_barrier_eV": -0.06, "hole_barrier_eV": 4.25, "hse06_band_gap_eV": 4.19, "interface_energy_J_per_m2": -4.83, "interface_energy_with_no_reservoir_J_per_m2": null, "values_are": "means over the cells", "cells_without_a_result": 0, "barrier_standard_error_eV": 0.34, "barrier_standard_error_is": "from the difference between a cell's two interfaces", "chemical_potentials_against_the_elements_eV": {"Ga": -2.61, "O": -1.74, "Dy": 0.0}, "cells": [{"contact_face": "(0001)", "contact_strains_percent": [4.6, -6.5], "area_angstrom2": 55.9, "formula": "Dy25Ga50O79", "electron_barrier_eV": -0.06, "hole_barrier_eV": 4.25, "interface_energy_J_per_m2": -4.83, "rough_electron_barriers_at_the_semiconductors_upper_and_lower_faces_from_the_field_in_its_middle_eV": [-0.4, 0.27], "k_mesh": [4, 4, 1], "largest_force_eV_per_angstrom": 0.107, "relaxation_settled": true, "thickest_mixed_layer_angstrom": 5.5, "contact_atoms": 25, "contact_atoms_over_3.6_angstrom_from_the_semiconductors": 1, "structure_from_the_learned_potential": {"lattice_angstrom": [[-1.519, 6.128, 0.0], [-9.115, 0.0, 0.0], [-5.724, -0.203, 38.273]], "species": ["Dy", "Dy", "Dy", "Dy", "Dy", "O", "O", "O", "O", "Dy", "Dy", "Dy", "O", "Dy", "Dy", "O", "Ga", "O", "Ga", "Ga", "O", "Ga", "O", "O", "Ga", "Ga", "Ga", "O", "O", "O", "O", "O", "O", "Ga", "Ga", "Ga", "O", "O", "O", "Ga", "Ga", "Ga", "O", "O", "O", "O", "O", "O", "Ga", "Ga", "Ga", "O", "O", "O", "Ga", "Ga", "Ga", "O", "O", "O", "O", "O", "O", "Ga", "Ga", "Ga", "O", "O", "O", "Ga", "Ga", "Ga", "O", "O", "O", "O", "O", "O", "Ga", "Ga", "Ga", "O", "O", "O", "Ga", "Ga", "Ga", "O", "O", "O", "O", "O", "O", "Ga", "Ga", "Ga", "O", "O", "O", "Ga", "Ga", "Ga", "O", "O", "O", "O", "O", "O", "Ga", "Ga", "Ga", "O", "O", "O", "Ga", "Ga", "Ga", "O", "O", "O", "O", "O", "O", "Ga", "Ga", "Ga", "Ga", "O", "Ga", "Ga", "O", "O", "Dy", "O", "Dy", "Dy", "Dy", "O", "O", "Dy", "O", "O", "Dy", "O", "Dy", "Dy", "Dy", "Dy", "Ga", "Dy", "Dy", "Dy", "Dy", "Dy"], "cartesian_positions_angstrom": [[-8.567, 0.873, -16.657], [-5.244, 1.57, -16.288], [-7.925, 4.182, -16.236], [-4.081, 5.665, -15.836], [-2.186, 2.938, -15.604], [-3.474, 4.194, -14.222], [-1.743, 1.237, -13.982], [-4.96, 1.749, -13.982], [-7.703, 4.12, -13.952], [-5.585, 3.786, -13.449], [-6.378, 0.12, -13.454], [-9.001, 2.556, -13.144], [-8.288, 0.581, -12.709], [-2.433, 5.417, -12.653], [-3.231, 1.708, -12.35], [-1.563, 3.483, -12.022], [-6.246, 5.601, -11.304], [-1.424, 0.28, -10.789], [-4.601, 3.546, -10.434], [-7.409, 3.567, -10.244], [-8.929, 2.38, -10.153], [-1.452, 3.276, -10.119], [-3.03, 2.294, -10.062], [-6.009, 2.431, -9.797], [-3.061, 0.341, -9.54], [-9.204, 0.574, -9.416], [-5.952, 0.567, -9.431], [-1.418, 4.745, -9.013], [-4.451, 4.642, -8.824], [-7.597, 4.659, -8.716], [-7.596, 0.656, -8.263], [-1.526, 0.631, -8.14], [-4.507, 0.609, -8.077], [-9.087, 4.82, -7.448], [-6.089, 4.824, -7.387], [-3.062, 4.821, -7.414], [-9.131, 2.885, -7.243], [-3.011, 2.918, -7.197], [-6.065, 2.926, -7.086], [-7.592, 1.952, -6.821], [-4.534, 1.966, -6.783], [-1.522, 1.943, -6.771], [-1.509, 5.172, -6.329], [-7.616, 5.234, -6.258], [-4.556, 5.201, -6.273], [-7.61, 1.476, -5.065], [-4.545, 1.479, -5.037], [-1.517, 1.46, -5.036], [-1.519, 4.751, -4.484], [-7.596, 4.751, -4.484], [-4.557, 4.751, -4.484], [-9.115, 3.757, -4.196], [-6.076, 3.757, -4.196], [-3.038, 3.757, -4.196], [-9.115, 1.848, -3.866], [-6.076, 1.848, -3.866], [-3.038, 1.848, -3.866], [-1.519, 6.085, -3.178], [-7.596, 6.085, -3.178], [-4.557, 6.085, -3.178], [-7.596, 2.013, -2.462], [-4.557, 2.013, -2.462], [-1.519, 2.013, -2.462], [-7.596, 0.123, -1.775], [-4.557, 0.123, -1.775], [-1.519, 0.123, -1.775], [-9.115, 4.341, -1.445], [-6.076, 4.341, -1.445], [-3.038, 4.341, -1.445], [-7.596, 3.348, -1.156], [-4.557, 3.348, -1.156], [-1.519, 3.348, -1.156], [-9.115, 0.476, -0.616], [-6.076, 0.476, -0.616], [-3.038, 0.476, -0.616], [-7.596, 2.88, 0.616], [-4.557, 2.88, 0.616], [-1.519, 2.88, 0.616], [-9.115, 0.008, 1.156], [-6.076, 0.008, 1.156], [-3.038, 0.008, 1.156], [-9.115, 5.143, 1.445], [-6.076, 5.143, 1.445], [-3.038, 5.143, 1.445], [-9.115, 3.233, 1.775], [-6.076, 3.233, 1.775], [-3.038, 3.233, 1.775], [-9.115, 1.343, 2.462], [-6.076, 1.343, 2.462], [-3.038, 1.343, 2.462], [-7.596, 3.399, 3.178], [-4.557, 3.399, 3.178], [-1.519, 3.399, 3.178], [-7.596, 1.509, 3.866], [-4.557, 1.509, 3.866], [-1.519, 1.509, 3.866], [-9.115, 5.727, 4.196], [-6.076, 5.727, 4.196], [-3.038, 5.727, 4.196], [-7.596, 4.734, 4.484], [-4.557, 4.734, 4.484], [-1.519, 4.734, 4.484], [-9.112, 1.869, 5.088], [-6.078, 1.862, 5.06], [-3.034, 1.845, 5.04], [-7.59, 4.368, 6.324], [-4.584, 4.328, 6.264], [-1.508, 4.331, 6.299], [-6.103, 1.344, 6.786], [-2.993, 1.303, 6.752], [-9.099, 1.425, 6.85], [-7.608, 0.431, 7.266], [-4.553, 0.466, 7.293], [-1.475, 0.439, 7.302], [-3.059, 4.641, 7.4], [-6.06, 4.629, 7.485], [-9.115, 4.661, 7.45], [-2.949, 2.726, 7.967], [-6.178, 2.697, 8.127], [-9.081, 2.785, 8.205], [-4.496, 4.652, 8.748], [-1.458, 4.808, 8.918], [-7.48, 4.77, 9.012], [-4.535, 2.5, 9.123], [-7.634, 2.922, 9.596], [-1.577, 2.936, 9.492], [-6.7, 6.104, 10.232], [-7.727, 1.15, 10.202], [-1.388, 5.961, 10.357], [-4.329, 4.635, 10.675], [-1.576, 0.042, 11.075], [-7.611, 3.288, 11.655], [-3.212, 1.556, 11.387], [-9.9, 5.46, 12.117], [-6.992, 1.168, 12.426], [-6.028, 4.423, 12.868], [-0.985, 0.112, 13.444], [-8.558, 1.647, 13.957], [-2.261, 1.998, 13.316], [-0.447, 3.424, 12.921], [-5.826, 2.522, 14.002], [-4.493, 5.453, 14.124], [-4.108, 1.282, 14.649], [-8.458, 1.292, 17.034], [-7.304, 2.615, 15.713], [-4.028, 4.633, 16.119], [-9.645, 5.353, 16.481], [-1.438, 1.894, 16.92], [-5.21, -0.485, 16.954], [-11.034, 3.816, 19.586], [-8.262, 1.082, 19.372], [-7.589, 4.435, 19.55], [-4.885, 2.221, 18.438], [-4.449, 5.92, 19.163]]}, "structure_relaxed_in_r2scan": {"lattice_angstrom": [[-1.519, 6.128, 0.0], [-9.115, 0.0, 0.0], [-5.594, -0.387, 37.97]], "species": ["Dy", "Dy", "Dy", "Dy", "Dy", "O", "O", "O", "O", "Dy", "Dy", "Dy", "O", "Dy", "Dy", "O", "Ga", "O", "Ga", "Ga", "O", "Ga", "O", "O", "Ga", "Ga", "Ga", "O", "O", "O", "O", "O", "O", "Ga", "Ga", "Ga", "O", "O", "O", "Ga", "Ga", "Ga", "O", "O", "O", "O", "O", "O", "Ga", "Ga", "Ga", "O", "O", "O", "Ga", "Ga", "Ga", "O", "O", "O", "O", "O", "O", "Ga", "Ga", "Ga", "O", "O", "O", "Ga", "Ga", "Ga", "O", "O", "O", "O", "O", "O", "Ga", "Ga", "Ga", "O", "O", "O", "Ga", "Ga", "Ga", "O", "O", "O", "O", "O", "O", "Ga", "Ga", "Ga", "O", "O", "O", "Ga", "Ga", "Ga", "O", "O", "O", "O", "O", "O", "Ga", "Ga", "Ga", "O", "O", "O", "Ga", "Ga", "Ga", "O", "O", "O", "O", "O", "O", "Ga", "Ga", "Ga", "Ga", "O", "Ga", "Ga", "O", "O", "Dy", "O", "Dy", "Dy", "Dy", "O", "O", "Dy", "O", "O", "Dy", "O", "Dy", "Dy", "Dy", "Dy", "Ga", "Dy", "Dy", "Dy", "Dy", "Dy"], "cartesian_positions_angstrom": [[-8.618, 0.881, -16.542], [-5.164, 1.791, -16.116], [-7.947, 4.208, -16.165], [-4.119, 5.674, -15.708], [-2.057, 3.0, -15.53], [-3.442, 4.13, -14.151], [-1.776, 1.287, -13.943], [-5.028, 1.902, -13.896], [-7.734, 4.232, -13.92], [-5.663, 3.964, -13.32], [-6.445, 0.254, -13.458], [-8.961, 2.689, -13.012], [-8.326, 0.669, -12.665], [-2.45, 5.523, -12.668], [-3.261, 1.928, -12.433], [-1.567, 3.592, -11.972], [-6.28, 5.759, -11.271], [-1.41, 0.222, -10.733], [-4.607, 3.61, -10.405], [-7.44, 3.549, -10.339], [-8.997, 2.362, -10.052], [-1.468, 3.32, -10.09], [-3.036, 2.333, -10.064], [-6.005, 2.498, -9.752], [-3.056, 0.38, -9.584], [-9.216, 0.576, -9.382], [-5.983, 0.636, -9.435], [-1.441, 4.747, -8.914], [-4.461, 4.67, -8.773], [-7.601, 4.628, -8.722], [-7.602, 0.661, -8.208], [-1.52, 0.643, -8.088], [-4.547, 0.623, -8.054], [-9.072, 4.831, -7.458], [-6.086, 4.836, -7.435], [-3.06, 4.847, -7.403], [-9.13, 2.911, -7.133], [-3.019, 2.94, -7.117], [-6.066, 2.95, -7.011], [-7.589, 1.969, -6.818], [-4.544, 1.967, -6.782], [-1.526, 1.955, -6.761], [-1.503, 5.187, -6.292], [-7.611, 5.243, -6.24], [-4.56, 5.222, -6.245], [-7.606, 1.492, -5.037], [-4.546, 1.498, -5.008], [-1.519, 1.475, -5.007], [-1.519, 4.751, -4.484], [-7.596, 4.751, -4.484], [-4.557, 4.751, -4.484], [-9.115, 3.757, -4.196], [-6.076, 3.757, -4.196], [-3.038, 3.757, -4.196], [-9.115, 1.848, -3.866], [-6.076, 1.848, -3.866], [-3.038, 1.848, -3.866], [-1.519, 6.085, -3.178], [-7.596, 6.085, -3.178], [-4.557, 6.085, -3.178], [-7.596, 2.013, -2.462], [-4.557, 2.013, -2.462], [-1.519, 2.013, -2.462], [-7.596, 0.123, -1.775], [-4.557, 0.123, -1.775], [-1.519, 0.123, -1.775], [-9.115, 4.341, -1.445], [-6.076, 4.341, -1.445], [-3.038, 4.341, -1.445], [-7.596, 3.348, -1.156], [-4.557, 3.348, -1.156], [-1.519, 3.348, -1.156], [-9.115, 0.476, -0.616], [-6.076, 0.476, -0.616], [-3.038, 0.476, -0.616], [-7.596, 2.88, 0.616], [-4.557, 2.88, 0.616], [-1.519, 2.88, 0.616], [-9.115, 0.008, 1.156], [-6.076, 0.008, 1.156], [-3.038, 0.008, 1.156], [-9.115, 5.143, 1.445], [-6.076, 5.143, 1.445], [-3.038, 5.143, 1.445], [-9.115, 3.233, 1.775], [-6.076, 3.233, 1.775], [-3.038, 3.233, 1.775], [-9.115, 1.343, 2.462], [-6.076, 1.343, 2.462], [-3.038, 1.343, 2.462], [-7.596, 3.399, 3.178], [-4.557, 3.399, 3.178], [-1.519, 3.399, 3.178], [-7.596, 1.509, 3.866], [-4.557, 1.509, 3.866], [-1.519, 1.509, 3.866], [-9.115, 5.727, 4.196], [-6.076, 5.727, 4.196], [-3.038, 5.727, 4.196], [-7.596, 4.734, 4.484], [-4.557, 4.734, 4.484], [-1.519, 4.734, 4.484], [-9.112, 1.853, 5.058], [-6.082, 1.848, 5.032], [-3.035, 1.836, 5.008], [-7.59, 4.334, 6.296], [-4.585, 4.284, 6.236], [-1.504, 4.316, 6.275], [-6.104, 1.344, 6.783], [-3.003, 1.303, 6.742], [-9.102, 1.421, 6.848], [-7.61, 0.408, 7.19], [-4.56, 0.423, 7.173], [-1.479, 0.411, 7.194], [-3.068, 4.621, 7.404], [-6.052, 4.602, 7.49], [-9.11, 4.639, 7.462], [-2.963, 2.714, 7.926], [-6.165, 2.676, 8.109], [-9.1, 2.763, 8.174], [-4.506, 4.701, 8.73], [-1.472, 4.808, 8.892], [-7.518, 4.737, 8.965], [-4.541, 2.436, 9.15], [-7.697, 2.901, 9.599], [-1.651, 2.938, 9.526], [-6.741, 5.997, 10.257], [-7.75, 1.122, 10.172], [-1.416, 5.941, 10.357], [-4.286, 4.536, 10.706], [-1.614, 0.046, 11.036], [-7.64, 3.3, 11.581], [-3.291, 1.489, 11.355], [-9.913, 5.464, 12.101], [-7.052, 1.225, 12.392], [-6.157, 4.51, 12.889], [-1.033, 0.087, 13.392], [-8.633, 1.652, 13.875], [-2.281, 1.967, 13.255], [-0.565, 3.4, 12.953], [-5.89, 2.577, 13.938], [-4.57, 5.505, 14.067], [-4.101, 1.418, 14.56], [-8.51, 1.228, 16.886], [-7.299, 2.626, 15.775], [-4.128, 4.673, 16.024], [-9.692, 5.292, 16.376], [-1.446, 1.943, 16.78], [-5.236, -0.31, 16.864], [-10.928, 3.796, 19.466], [-8.163, 1.112, 19.183], [-7.49, 4.375, 19.24], [-4.765, 2.249, 18.377], [-4.246, 5.983, 19.049]]}}], "notes_on_the_results": {"why_null": "Values of interface_energy_with_no_reservoir_J_per_m2 that aren't known to be sound are left out.", "notes": ["in cell 1 one or more of the contact's atoms have at least four O neighbours, as in their oxide, which the mixed layer's thickness can miss; the barrier is that of this reacted interface", "a thin film of so reactive a metal may not keep the strain whose energy is taken out of the interface energy, and that strain energy is worth about 0.1 J/m², or 2% of the interface energy", "in the cell part of the thin contact has sheared or left its crystal's sites, and the interface energy includes what that gained", "at electron barriers under 0.31 eV the Fermi level is inside r²SCAN's own conduction band, whose electrons may hold the barrier up", "in its cell the two crystals have mixed, so the interface isn't abrupt: the barrier there is that of the mixed layer found, and not of the contact's own crystal and face, and the interface energy includes the heat of that reaction, as far as this thin cell and short search let it go", "the search could add or remove atoms at the chemical potentials given, as if from a reservoir, and the interface energy includes what that gained", "the valence edge is the highest level on the k-mesh, without spin–orbit coupling, so the gap and the hole barrier may be a little over this method's converged values", "the bulk lattices, and any relaxation that isn't's, with its printed forces, are from older builds, which hold a lanthanide's 4f shell in the core by other PAW files: pslibrary's, with an added f projector"]}, "run_times": ["structure search with the learned potential PET-MAD, 2 runs (154 to 206 atoms): 971 to 1,279 s each on 16 vCPUs (AMD EPYC).", "r²SCAN relaxation (154 atoms): 308 s on 16 vCPUs (AMD EPYC).", "r²SCAN single point of a contact's cell (154 atoms): 136 s on 16 vCPUs (AMD EPYC).", "r²SCAN single point of the bulk semiconductor in the DFT code (10 atoms): 6 s on 16 vCPUs (AMD EPYC).", "r²SCAN single points of the bulk references in the DFT code, 4 runs (2 to 10 atoms): 6 to 8 s each on 8 vCPUs (AMD EPYC, Intel Xeon).", "r²SCAN relaxation of the bulk contact, strained and unstrained, in the DFT code (2 atoms): 66 s on 4 vCPUs (Intel Xeon)."]}